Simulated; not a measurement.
{"property": "core-level binding energies and their shifts (XPS)", "surface": "bare W(110)", "species": "What this step leaves on the surface.", "step": "Dissociative adsorption, on bare W(110): B₂H₆ dissociates at its B–H bond", "equation": "B₂H₆ → H* + B₂H₅*", "notation": "A star marks what is bound to the surface.", "molecules": ["B₂H₆, diborane"], "structure_from": "r²SCAN+rVV10 in our DFT code relaxed it, after a search with a learned potential. In that functional the step's energy is -2.39 eV, where a negative one is downhill. That doesn't show that the step occurs, and the product may have lower forms.", "series": ["Core levels after a step on several surfaces: B₂H₆ dissociates at its B–H bond, changing the surface"], "slab": "The slab was cut from the bulk crystal, with 4 atomic layers. The lowest 2 are held at the bulk's places. Here its cell has 64 W, 2 B and 6 H in all, on 1.13 nm², which makes 0.88 of the added species per nm².", "definition": "A binding energy is the energy that takes one electron out of that atom's core shell, with the other electrons relaxed and the nuclei held, as in the main line of an X-ray photoelectron spectrum (XPS). It counts from the Fermi level. For a shift from a gas, the clean face's work function is added. A shift is this line less the other, so that a positive one is a higher binding energy. Its initial-state part is the change in the depth of the shell's Kohn–Sham level without a hole, and its final-state part is the rest, which is negative where the hole is better screened. Satellites, multiplets and vibrations are left out.", "method": "Plane-wave PAW DFT in VASP 6.6.1, in r²SCAN, RPBE and PBEsol, all on that one structure, with a cutoff of 450 eV, real-space projectors, Gaussian smearing of 0.15 eV, a Γ-centred 3×3 mesh, and the Coulomb kernel cut off across the vacuum. The PAW files are W_sv_GW, B and H. Each energy is the difference of two self-consistent total energies, with and without the hole (ΔSCF). The hole is spherical and has no spin, and the rest of the core is frozen. The runs have no spin. The electron goes to the Fermi level. Our own classical correction, for a charge and its mirror image with the calculated dipole, takes out the repulsion of the hole's periodic images. Charges are Bader's, from critic2, and count the hole's own. They're only a rough guide to a shift, since a hole makes its atom's basin swell, and the border between two atoms of one element moves easily. So a species' gain of Bader electrons overstates what the hole draws from the slab, most of all where its atom is bonded to the surface. A bond here is a distance within about 0.4 Å of the sum of two covalent radii.", "scale": "The calculation gives only differences, so each functional is made to match one measured line of each element, which no shift depends on: B 1s at 199.98 eV in BCl3 gas (as given by Beach, 1985); W 4f7/2 at 31.4 eV from the Fermi level in tungsten (as given by the X-Ray Data Booklet).", "known_errors": "Our lab check was on faces of metals, clean and with atoms or small molecules. r²SCAN missed 19 measured shifts of the substrate's own top atoms by 0.07 eV on average, or 20% of their mean size (RPBE by 0.06 eV and PBEsol by 0.06 eV), and by 0.1 at most, and had the right sign in 15 of the 15 of 0.2 eV or more. It missed 34 binding energies by 0.20 eV on average, or 0.05% (RPBE by 0.26 eV and PBEsol by 0.27 eV), and by 0.7 at most. In a change of those from one species or surface to another it missed by 0.29 eV, or 23% of the changes' mean size. That met our own marks. It had no case like this one, with such a species on this sort of substrate, so these values' errors may be larger. On the molecules by which we chose the PAW files, r²SCAN's shifts differed on average from those of all-electron PySCF, whose whole core relaxes, by 0.10 eV for B (3%; 5 molecules; 0.12 eV in the final-state part alone) and 0.07 eV for W (1%; 4 molecules; 0.03 eV in the final-state part alone). In tests on Al, Cu or Ru, a line moved by 0.02 eV on average and 0.07 at most with the holes twice as far apart, at the same coverage (6 holes, in PBEsol); by 0.01 eV on average and 0.02 at most with a finer k-mesh (6 holes, in PBEsol); by 0.04 eV on average and 0.14 at most with a cutoff of 600 eV and exact projectors (6 holes, in r²SCAN). At the top of a tall species the holes' distance moved one by 0.11 eV. No thicker slab of a metal was tested. No shift of a surface species from a free molecule was checked against measurements, and such a one also has the error of the face's vacuum level. The lines are for this coverage, and include the field of the species in the other cells. In three PBEsol tests outside metals, a quarter of the coverage moved a line by 0.14 to 0.37 eV, or 14 to 27% of the species' change to the vacuum level. A line also depends on its structure: bonds 0.02 Å shorter moved one molecule's Hf 4f by 0.22 eV.", "doubts_on_the_structure": ["Each line's atom is described by its bonds in the structure that was used."], "substrate": {"about": "Its own lines are of a hole in a supercell of 64 atoms of the bulk crystal, at the slab's calculated lattice. The scales' crystals have lattices of their own, so even a pure metal's line can differ a little from the one that sets its scale.", "binding_energy_eV": {"W 4f7/2": {"r²SCAN": 31.39, "RPBE": 31.39, "PBEsol": 31.39}}, "clean_face's_work_function_eV": {"r²SCAN": 4.92, "RPBE": 4.68, "PBEsol": 4.92}, "work_function_with_the_species_in_r²SCAN_eV": 4.89}, "lines": [{"line": "B 1s", "atom": "B1", "which_is": "B in B2H5, bonded to 3 H and B, and to 3 W of the surface", "atoms_like_it_with_itself": 1, "bond_lengths_ang": {"H": [1.29, 1.35, 1.38], "B": [1.8], "surface W": [2.27, 2.42, 2.48]}, "height_over_the_clean_face's_outermost_heavy_atom_ang": 1.7, "binding_energy_eV": {"r²SCAN": 189.63, "RPBE": 190.0, "PBEsol": 189.91}, "shifts": [{"from": "free B2H6's B bonded to 4 H and B", "eV": {"r²SCAN": -2.26, "RPBE": -2.42, "PBEsol": -2.18}, "initial-state_part_in_r²SCAN_eV": 1.65, "final-state_part_in_r²SCAN_eV": -3.91}], "in_r²SCAN": {"bader_charge_without_and_with_the_hole_e": [0.69, -0.7], "species'_gain_of_bader_electrons_with_the_hole": 1.06, "correction_for_the_hole's_images_already_included_eV": 0.0}}, {"line": "B 1s", "atom": "B2", "which_is": "B in B2H5, bonded to 4 H and B", "atoms_like_it_with_itself": 1, "bond_lengths_ang": {"H": [1.19, 1.19, 1.31, 1.33], "B": [1.8]}, "height_over_the_clean_face's_outermost_heavy_atom_ang": 3.4, "binding_energy_eV": {"r²SCAN": 188.4, "RPBE": 188.75, "PBEsol": 188.58}, "shifts": [{"from": "free B2H6's B bonded to 4 H and B", "eV": {"r²SCAN": -3.49, "RPBE": -3.67, "PBEsol": -3.51}, "initial-state_part_in_r²SCAN_eV": 0.07, "final-state_part_in_r²SCAN_eV": -3.56}], "in_r²SCAN": {"bader_charge_without_and_with_the_hole_e": [1.76, -0.28], "species'_gain_of_bader_electrons_with_the_hole": 0.81, "correction_for_the_hole's_images_already_included_eV": -0.03}}, {"line": "W 4f7/2", "atom": "W3", "which_is": "surface W bonded to H and 10 W, and to B of the species", "atoms_like_it_with_itself": 2, "bond_lengths_ang": {"H": [1.9], "W": "2.71 to 3.18", "species B": [2.27]}, "height_over_the_clean_face's_outermost_heavy_atom_ang": 0.0, "binding_energy_eV": {"r²SCAN": 31.18, "RPBE": 31.19, "PBEsol": 31.19}, "shifts": [{"from": "the substrate's own line", "eV": {"r²SCAN": -0.21, "RPBE": -0.2, "PBEsol": -0.2}, "initial-state_part_in_r²SCAN_eV": -0.1, "final-state_part_in_r²SCAN_eV": -0.11}], "in_r²SCAN": {"bader_charge_without_and_with_the_hole_e": [0.2, -0.41], "range_of_the_like_atoms'_initial-state_shifts_from_this_one_eV": [0.0, 0.14], "correction_for_the_hole's_images_already_included_eV": 0.0}}, {"line": "W 4f7/2", "atom": "W4", "which_is": "surface W bonded to H and 10 W", "atoms_like_it_with_itself": 2, "bond_lengths_ang": {"H": [1.92], "W": "2.68 to 3.16"}, "height_over_the_clean_face's_outermost_heavy_atom_ang": 0.0, "binding_energy_eV": {"r²SCAN": 31.19, "RPBE": 31.2, "PBEsol": 31.2}, "shifts": [{"from": "the substrate's own line", "eV": {"r²SCAN": -0.2, "RPBE": -0.2, "PBEsol": -0.19}, "initial-state_part_in_r²SCAN_eV": -0.06, "final-state_part_in_r²SCAN_eV": -0.14}], "in_r²SCAN": {"bader_charge_without_and_with_the_hole_e": [0.13, -0.45], "range_of_the_like_atoms'_initial-state_shifts_from_this_one_eV": [0.0, 0.07], "correction_for_the_hole's_images_already_included_eV": 0.0}}, {"line": "W 4f7/2", "atom": "W5", "which_is": "surface W bonded to 10 W, and to B of the species", "atoms_like_it_with_itself": 1, "bond_lengths_ang": {"W": "2.68 to 3.19", "species B": [2.42]}, "height_over_the_clean_face's_outermost_heavy_atom_ang": 0.0, "binding_energy_eV": {"r²SCAN": 31.14, "RPBE": 31.14, "PBEsol": 31.15}, "shifts": [{"from": "the substrate's own line", "eV": {"r²SCAN": -0.25, "RPBE": -0.25, "PBEsol": -0.24}, "initial-state_part_in_r²SCAN_eV": -0.11, "final-state_part_in_r²SCAN_eV": -0.14}], "in_r²SCAN": {"bader_charge_without_and_with_the_hole_e": [0.14, -0.46], "correction_for_the_hole's_images_already_included_eV": 0.0}}], "agreement_of_the_functionals": {"shifts_whose_sign_they_agree_on": 5, "shifts_whose_sign_they_disagree_on": 0, "their_mean_span": "0.09 eV, or 7% of the shifts' mean size"}, "clean_face's_top_atoms'_binding_energies_in_r²SCAN_eV": ["W bonded to 10 W, 0.0 Å deep: 31.16", "W bonded to 14 W, 2.2 Å deep: 31.40"], "structure": {"about": "In Å, with z along the outward normal. The atoms with lines are numbered, and the rest of the species and the slab's nearest atoms follow.", "cell_ang": [[10.951, 0.0, 0.0], [-3.65, 10.325, 0.0], [0.0, 0.0, 21.0]], "atoms": ["B1 0.00 0.00 0.00", "B2 0.05 0.68 1.66", "W3 -0.36 -1.48 -1.68", "W4 0.51 3.70 -1.72", "W5 -1.29 1.13 -1.70", "H 1.02 0.34 0.82", "H -0.18 -1.26 0.20", "H -0.04 -0.11 2.55", "H -0.94 0.60 0.81", "H 0.22 1.85 1.82", "H 1.80 2.80 -0.62", "W 1.46 1.09 -1.68", "W -0.38 2.39 -3.88", "W 1.44 4.97 -3.88", "W 0.54 -0.19 -3.89", "W -2.20 -0.20 -3.88", "W -2.20 3.68 -1.72", "W -0.38 6.26 -1.73", "W -4.01 1.09 -1.73", "W 0.54 -4.06 -1.73", "W -1.30 -2.79 -3.91", "W 2.39 -1.48 -1.72", "W 3.28 3.66 -1.71", "W -3.12 -1.48 -1.73", "W -1.29 4.97 -3.89", "W -3.11 2.39 -3.89", "W 1.44 -2.77 -3.89", "W 2.36 2.39 -3.89", "W 2.36 6.26 -1.73", "W -2.20 -4.07 -1.74"]}, "run_times": ["the ground state of a slab in VASP, in PBEsol and then RPBE and then r²SCAN (72 atoms): 3,557 s on 16 vCPUs (AMD EPYC).", "a core hole of a slab in VASP, in PBEsol and then RPBE and then r²SCAN, 5 runs (72 atoms): 3,484 to 15,139 s each on 16 vCPUs (AMD EPYC, Intel Xeon)."]}